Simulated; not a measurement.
{"formula": "Zr8Sn2C3N3", "space_group": "P-3m1", "property": "orbital make-up of the electronic states", "method": {"name": "r²SCAN, with Löwdin's projections of the states", "program": "our DFT code", "known_error": "In our tests on 61 crystals, our DFT code and VASP agreed within 0.05 eV on a centre and 1 point on a share nine times in ten, but another choice of orbitals often changes a share by 10 to 60% of itself, and typically moves a centre by 0.1 eV, or by 0.3 for an early metal's d and 0.7 for a metal's p."}, "notes": ["Our DFT code projects the states on free atoms' orbitals, made orthogonal by Löwdin's method, and our own script averages over energy, so counts and shares are approximate.", "A shell's centre is the mean energy of the middle 80% of its filled states, over all its element's atoms, and its marks are the means around their 10% and 90% points. Its count includes its share of the bonds, so a formally empty shell has one too.", "What a shell has below the lowest energy that is counted, as in the 2s bands of N, O and F, is left out, so its count can be short.", "Energies are from the Fermi level, and states are counted down to −12 eV, or −17 for Sn 5s. A shell may have gaps between its marks, so its centre is a mean and needn't be a level. Weight in a distant band can pull a mark far out, and the centre too.", "Densities of states are of both spins, and are converged to about 5%, except beside narrow peaks and in dips. Those at the Fermi level are averaged over about 0.1 eV, so beside a steep edge they take in its tail.", "The rest of the states lies in shells that aren't named, such as most elements' outer s, or in no orbital, as between the atoms. Most metals' empty p shells aren't projected on, so their neighbours' counts and shares take in part of that weight.", "These states are calculated without spin–orbit coupling, which would split Sn 5p."], "structure": {"cell": {"a": 3.316, "c": 25.344}, "sites": [["Zr", "2c", 0, 0, 0.1565], ["Zr", "2c", 0, 0, 0.3476], ["Zr", "2d", "1/3", "2/3", 0.0522], ["Zr", "2d", "1/3", "2/3", 0.4468], ["Sn", "2d", "1/3", "2/3", 0.2523], ["C", "1a", 0, 0, 0], ["C", "2d", "1/3", "2/3", 0.8904], ["N", "1b", 0, 0, 0.5], ["N", "2d", "1/3", "2/3", 0.6019]], "relaxed_in": "r²SCAN", "starting_structure": "a calculated one from the Open Quantum Materials Database"}, "values": {"filled_shells": {"Zr 4d": {"electrons_per_atom": 2.8, "centre_eV": -3.4, "lower_mark_eV": -7.5, "upper_mark_eV": -0.8}, "Sn 5s": {"electrons_per_atom": 1.4, "centre_eV": -7.85, "lower_mark_eV": -10.2, "upper_mark_eV": -3.9}, "Sn 5p": {"electrons_per_atom": 2.8, "centre_eV": -3.32, "lower_mark_eV": -7.3, "upper_mark_eV": -1.5}, "C 2p": {"electrons_per_atom": 3.3, "centre_eV": -3.23, "lower_mark_eV": -4.7, "upper_mark_eV": -2.1}, "N 2p": {"electrons_per_atom": 4.1, "centre_eV": -5.37, "lower_mark_eV": -6.6, "upper_mark_eV": -3.9}}, "states_at_the_fermi_level_per_eV_per_atom": 0.28, "mean_states_per_eV_per_atom_in_ranges_from_the_fermi_level": {"−1.5 to 0 eV": 0.24, "−0.3 to 0 eV": 0.24, "0 to 0.3 eV": 0.34, "0 to 1.5 eV": 0.46}, "shares_at_the_fermi_level_percent": {"Zr 4d": 75, "Sn 5p": 9, "N 2p": 6, "C 2p": 5, "Sn 5s": 1, "the rest": 4}, "states_at_the_fermi_level_per_eV_per_atom_of_its_element": {"Zr 4d": 0.41, "Sn 5s": 0.027, "Sn 5p": 0.19, "C 2p": 0.077, "N 2p": 0.092}}, "ground_state": {"method": "r²SCAN", "program": "our DFT code", "energy_above_hull_meV_per_atom": 44, "magnetic_order": "none"}, "notes_on_the_results": {"notes": ["Within 1.5 eV of the Fermi level the density of states, per eV and atom and averaged over about 0.1 eV, is highest (0.70) at the upper end of that range. Within 1.5 eV of the Fermi level it is lowest (0.18) at −0.35 eV."]}, "run_times": {"this_property": ["Our DFT code, r²SCAN single point with density of states (16 atoms, 432 k-points, 1,587-point k-mesh for the density of states): 27 s on 16 vCPUs (AMD EPYC)."]}}